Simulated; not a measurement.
{"property": "charge levels of a point defect", "host": "rutile SnO₂", "formula": "SnO2", "space_group": "P4_2/mnm", "defect": "Si on a site of Sn", "symbol": "Si_Sn", "method": "The defects' values and the gaps are calculated by DFT, and not measured. The main ones are the hybrid HSE06's, with PBE0's and r²SCAN's beside them where those were obtained. The program is the DFT code, a plane-wave PAW code, at 420 eV, with one mean-value k-point in each supercell. In every functional the cell is held at r²SCAN's lattice, and the host's sites and the distances between them are r²SCAN's. At each charge r²SCAN relaxed many starts in the small cell (sites, bonds made or broken, spins and random moves), and the best of those in the main cell. HSE06 then relaxed the best few at the charges that might be stable, with further starts where a carrier might settle on one atom. PBE0, whose gap is wider, relaxed HSE06's lowest states again. Charged cells have Kumagai and Oba's correction (Phys. Rev. B 89, 195205), by our own code, with the static permittivity. Band edges are the perfect crystal's in the same functional, a hybrid's from a coarse mesh plus r²SCAN's change to a fine one, and they aren't shifted to the measured gap. As a check of the size, r²SCAN's lowest structures were relaxed again in the large cell. There is no spin–orbit coupling, dispersion term or vibrational energy. Each run's spin is collinear and fixed. Open shells with no net spin were tried only on dangling bonds in a covalent crystal, or where some moments had turned over by themselves. Holes on separate anions were mostly tried only with parallel spins, so their net spin is undecided.", "known_error": "Against 60 measured levels of pairs, most of them in Si and none a deep one in an oxide, this method's HSE06 missed by 0.09 eV on average and by at most 0.42, so close levels or spins may be in the wrong order, and 14 of the 60 came out metastable or at or beyond a band's edge. Against 18 measured binding energies HSE06 missed by 0.21 eV on average and by at most 0.74, nearly always binding too strongly. Other functionals' values weren't checked against measurements. Levels in wide-gap oxides and nitrides are probably less sure, since they move with the share of exact exchange. The large cell moved about 95% of r²SCAN's levels and bindings by 0.09 eV or less, though it tends to move a layered host's further. Searching 61 defects again, with three times the random moves, found a lower state in HSE06 for 5 of them, by 0.2 to 0.5 eV, and at 7 of 183 stable charges.", "definitions": "Each charge has the lowest sites, shape and spin that were found for it, so a level may join states on unlike sites. Levels are thermodynamic. Stable charges, structures and unlabelled values are HSE06's. A level at or just beyond an edge is of a localised state, and may lie inside the real gap, above all where HSE06's is too narrow. Another functional's values are for the same charges, from its own valence band, and may lie outside its own gap. They're left out where no such state was obtained in it, or its lowest isn't counted. A state isn't counted if a carrier has over 30% of its weight spread on the far half of the atoms, so shallow, hydrogen-like levels are missing, and such a donor or acceptor shows as charged across the gap. Nor is one in which the host breaks down at an extreme charge, by joining its anions with more holes than the parts bring or by further atoms leaving their sites, though most that have a milder charge's shape do count, as do most pairs with v_O at +2. Such states weren't searched in full. A state's energy is its cell's less the perfect cell's, with its electrons exchanged at the valence band's top and no reservoir for its atoms. Its nearest atoms are in Å from its middle. An atom's moment is the spin in its share of the cell, which can be a neighbour's dangling bond's. A small v is a vacancy.", "notes_with_values_in_HSE06_unless_they_name_another_method": [], "band_gap_eV": {"HSE06": 2.84, "PBE0": 3.55, "r2SCAN": 1.77}, "stable_charges_in_HSE06": [1, 0], "charge_transition_levels": [{"transition": "(+1/0)", "above_valence_band_eV": {"HSE06": 0.48, "PBE0": 0.87, "r2SCAN": -0.1, "r2SCAN_in_the_large_cell": -0.09}, "below_conduction_band_in_HSE06_eV": 2.36}], "states": [{"method": "HSE06", "charge": 1, "stable_for_fermi_levels_eV": [0.0, 0.48], "net_spin_μB": 1, "structure": "One Si lies on a 6-fold site of Sn, with 6 O at 1.74 to 2.13 Å. Its largest moments, in μB, are 0.89 on O.", "energy_eV": {"HSE06": 5389.912}, "of_which_Kumagai_Oba_correction_eV": 0.0, "nearest_atoms": ["Si 0.00 0.00 0.00", "O -1.23 -1.22 0.00", "O -0.70 0.99 1.36", "O -0.70 0.99 -1.36", "O 0.99 -0.70 -1.36", "O 0.99 -0.70 1.36", "O 1.51 1.50 0.00"], "next_state_found": {"method": "HSE06", "higher_by_eV": {"HSE06": 0.18}, "net_spin_μB": 1, "structure": "One Si lies on a 6-fold site of Sn, with 6 O at 1.76 to 1.90 Å. Its largest moments, in μB, are 0.80 on O."}}, {"method": "HSE06", "charge": 0, "stable_for_fermi_levels_eV": [0.48, 2.84], "net_spin_μB": 0, "structure": "One Si lies on a 6-fold site of Sn, with 6 O at 1.84 to 1.89 Å.", "energy_eV": {"HSE06": 5390.39}, "of_which_Kumagai_Oba_correction_eV": 0, "nearest_atoms": ["Si 0.00 0.00 0.00", "O 0.85 -0.86 -1.39", "O -0.85 0.86 -1.39", "O -0.85 0.86 1.39", "O 0.85 -0.86 1.39", "O 1.34 1.33 0.00", "O -1.34 -1.33 0.00"]}], "search": {"charges_tried": [-2, -1, 0, 1], "r2SCAN_relaxations_in_the_small_cell": 129, "r2SCAN_relaxations_in_the_main_cell": 5, "HSE06_relaxations": 6}, "host_crystal": {"lattice": "relaxed in r²SCAN", "primitive_cell_Å": ["0.0000 0.0000 3.2003", "4.7600 0.0000 0.0000", "0.0000 4.7600 0.0000"], "atoms_Å": ["Sn 0.0000 0.0000 0.0000", "Sn 2.3800 2.3800 1.6002", "O 1.4560 1.4560 0.0000", "O 3.3040 3.3040 0.0000", "O 0.9240 3.8361 1.6002", "O 3.8361 0.9240 1.6002"], "static_permittivity_in_r2SCAN_xx_yy_zz": [11.9, 11.9, 9.6], "supercells": {"small": {"atoms": 72, "nearest_image_Å": 9.6}, "main": {"atoms": 120, "nearest_image_Å": 12.4, "matrix": [[-2, 2, -1], [2, -1, -2], [-2, -2, 1]], "k_point": [0.188, -0.23, 0.25]}, "large": {"atoms": 288, "nearest_image_Å": 16.5}}}, "run_times": ["search of many r²SCAN relaxations, four at a time, in the small cell, 4 runs (72 atoms): 265 to 839 s each on 16 vCPUs (AMD EPYC).", "r²SCAN relaxation, in the main cell, 6 runs: 39 to 142 s each on 8 vCPUs (AMD EPYC).", "HSE06 band edges, in the primitive cell (6 atoms): 9 s on 32 vCPUs (AMD EPYC).", "r²SCAN band edges, in the primitive cell, 2 runs (6 atoms): 8 s each on 32 vCPUs (AMD EPYC).", "HSE06 relaxation, in the main cell, 7 runs: 6 to 14 s each on one H100.", "r²SCAN relaxation, in the large cell, 3 runs: 4 to 9 s each on one H100.", "PBE0 relaxation, in the main cell, 3 runs: 5 to 7 s each on one H100.", "PBE0 band edges, in the primitive cell (6 atoms): 8 s on 32 vCPUs (AMD EPYC)."]}